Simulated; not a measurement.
{"formula": "CsGaCl4", "space_group": "Pnma", "property": "surface energy and band edges", "of": {"face": "(1 0 0)", "termination": "Cl, with Cs at 0.54 Å beneath it as cut"}, "method": {"name": "r²SCAN+rVV10 on a slab, with HSE06 for the band edges that are marked so", "program": "dft", "known_error": "In our tests on ten faces, ionisation energies were on average 0.4 eV off in HSE06 and 0.8 in r²SCAN, and up to 1.1 and 1.7 too low (MgO), and seven faces' affinities 0.3 and 0.4 eV off on average, and up to 0.9 and 1.2; the surface energy is untested."}, "notes": ["The band edges are the crystal's own, and leave out the face's states in the gap.", "The cut breaks 15.4 Cs–Cl (3.52 to 3.82 Å) bonds per nm², for the two new faces together.", "The slab is bare and stoichiometric. A learned potential (PET-OMat) chose its cut and starting positions, from which r²SCAN+rVV10 relaxed it, with its middle held. A reconstruction may have been missed.", "The remaining notes are on the crystal's structure and ground state.", "The gap of a halide in r²SCAN+rVV10 is typically 25 to 35% too narrow, by our tests."], "caution": "Some of these results are doubtful; see the notes after them.", "structure": {"cell": {"a": 11.607, "b": 7.006, "c": 9.259}, "sites": [["Cs", "4c", 0.1796, 0.25, 0.1707], ["Ga", "4c", 0.0741, 0.25, 0.6927], ["Cl", "4c", 0.2262, 0.25, 0.555], ["Cl", "4c", 0.4136, 0.25, 0.9283], ["Cl", "8d", 0.0835, 0.0002, 0.8334]], "relaxed_in": "r²SCAN+rVV10", "starting_structure": "a measured one from the Crystallography Open Database", "slab": {"atoms": 48, "thickness_A": 23.2, "surface_cell": {"a": 7.01, "b": 9.26, "gamma": 90.0}}}, "values": {"surface_energy_J_per_m2": 0.19, "ionisation_energy_eV": 7.43, "electron_affinity_eV": 2.2, "ionisation_energy_hse06_eV": 8.04, "electron_affinity_hse06_eV": 1.9, "gap_at_face_eV": 4.92, "filled_surface_states_above_valence_top_eV": 0.32, "tensile_surface_stress_averaged_over_directions_N_per_m": 0.1, "outer_atoms_move_out_from_slab_middle_A": {"Cl": 0.13}}, "ground_state": {"method": "r²SCAN+rVV10", "program": "dft", "energy_above_hull_meV_per_atom": 0, "magnetic_order": "none"}, "notes_on_the_results": {"notes": ["Another cut of this face, which the learned potential puts about as low or lower, wasn't calculated to the end or failed a check."]}, "run_times": {"this_property": ["The learned potential PET-OMat, first guess at the structure, which DFT may not use (24 atoms): 12 s on 4 vCPUs (AMD EPYC).", "The learned potential PET-OMat, screening and relaxations of candidate slabs, 4 runs (at most 128 atoms): from 75 s (1 face) to 15 min (13 faces) on 16 vCPUs (AMD EPYC), summing to 23 min.", "r²SCAN+rVV10 relaxation in a fixed cell, 6 runs (6 k-points, cell with vacuum): from 19 s (24 atoms, 5 steps) to 75 s (72 atoms, 7 steps) on 16 vCPUs (AMD EPYC), summing to 4.3 min.", "r²SCAN+rVV10 single point, 6 runs (cell with vacuum): from 14 s (24 atoms, 9 k-points) to 32 s (72 atoms, 6 k-points) on 16 vCPUs (AMD EPYC), summing to 2.3 min.", "r²SCAN+rVV10 single point, 5 runs (24 atoms): from 18 s (18 k-points) to 36 s (9 k-points, cell with vacuum) on 4 vCPUs (AMD EPYC), summing to 2.0 min.", "r²SCAN+rVV10 single point with band energies, 2 runs (bands at 14 k-points, cell with vacuum): 70 s (48 atoms, 9 k-points) and 91 s (72 atoms, 6 k-points) on 16 vCPUs (AMD EPYC).", "r²SCAN+rVV10 single point with band energies, 2 runs (24 atoms, bands at 1 k-point): 16 s (8 k-points) and 19 s (12 k-points) on 4 vCPUs (AMD EPYC).", "HSE06 single point (24 atoms, 8 k-points): 16 s on 32 vCPUs (AMD EPYC).", "HSE06 single point, 2 runs (4 k-points, cell with vacuum): 33 s (24 atoms) and 1.7 min (48 atoms) on 16 vCPUs (AMD EPYC).", "Together these used 9.6 vCPU-hours.", "These runs were for 4 cuts of its faces together."]}}